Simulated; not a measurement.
{"material": "anatase SnO₂, stress-free", "wanted": "its permittivity, soft modes and gap, as a capacitor's dielectric", "series": ["anatase MO₂, stress-free: M changes"], "method": "Plane-wave PAW DFT in VASP 6.6.1 (a patched build, r10), at 0 K and without spin, in a neutral periodic cell, Sn₈O₁₆. It has a cutoff of 600 eV, mostly the GW potentials, a correction for Pulay stress, and 8 k-points, moved a quarter of a step off Γ. The learned potential PET-MAD searched for distortions from 34 shaken starts, and PBEsol relaxed its lowest minimum. Each functional relaxed the atoms and the lattice itself, and went on downhill wherever a vibration at Γ was unstable, alone or with a strain, whose stiffness was taken from the learned potential. So only distortions with this cell's period were tried. Force constants are by central differences: along all 69 directions in PBEsol, and along the soft and polar ones (13 in r²SCAN+rVV10 and 13 in the LDA) in the others, with PBEsol's between the rest. Optical permittivities and Born charges are by perturbation theory, which VASP doesn't have for meta-GGAs. So each permittivity that is labelled r²SCAN+rVV10 has that functional's structure and forces, but PBEsol's optical part and Born charges on that structure. For fields of 1 MV/cm, the atoms are relaxed at fixed strain under the field's forces on their zero-field Born charges, with the symmetry that the field leaves. Gaps are on a finer mesh through Γ. A hybrid's is for the r²SCAN+rVV10 structure, as PBEsol's gap there plus the hybrid's change from it on a coarse mesh. The dielectric-dependent hybrid is PBE0 with its share of exact exchange set to 1 over PBEsol's mean optical permittivity there. G₀W₀'s gap is likewise PBEsol's plus its change, from PBEsol's orbitals in the primitive cell, with full-frequency screening and the basis extrapolated from cutoffs of 250 and 400 eV.", "definitions": "Permittivities are relative and at fixed strain, for one domain with classical ions at 0 K, and have no part from moving walls, hopping defects or carriers. a, b and c are the conventional axes of the ideal anatase structure, as this cell deforms them. Where it shears them, values along a, b and c are along the three perpendicular directions that lie nearest to them. A mean is a third of the trace. A numerical range is for every force constant being 0.1 eV/Å² stiffer or softer, and a permittivity is given as over a value where a direction that carries a dipole is too flat to resolve. The permittivity between two fields is the change in electric displacement over the change in field, each applied to the relaxed cell. An axis's soft mode is the lowest transverse vibration that gives at least a tenth of the ions' permittivity along it, or else the one that gives most. Where several give about a tenth, a slight change in the forces can change which that is. A negative frequency is an imaginary one. A polar distortion is one that allows a polarisation which the ions on their ideal sites wouldn't, and may be only a dopant's off-centring. Shifts are from the nearest ideal sites, less the anions' mean shift. Their polarisation has no part from the electrons, and includes that of the atoms that move around a dopant or vacancy, which isn't ferroelectricity. Space groups hold within 0.012 Å, and coordinations are Hoppe's effective ones. A cell's framework is the bonds of the cations on Sn's sites, up to 1.3 times each one's mean length. The cell counts as its phase while it keeps most of the ideal framework's bonds, gains few others, and keeps roughly its shape, so it may be tilted, distorted, or rebuilt around a dopant.", "known_errors": ["Against measurements, where the first method is judged by marks that were set beforehand. In these checks alone, a cell with any polar distortion counts as having a 1/ε of 0, since none of the measured crystals is ferroelectric.", "1/ε of rutile, anatase, SnO₂ and GeO₂ at room temperature, in r²SCAN+rVV10, PBEsol and the LDA: 7 values are off by a mean 27%, 31% and 21%, or with signs −23%, −31% and −19% (mark 20%). That misses.", "1/ε of rutile, titanates and BaZrO₃ under 50 K, in r²SCAN+rVV10, PBEsol and the LDA: 6 values are off by a mean 32%, 49% and 31%, or with signs −27%, −49% and −2.7% (mark 20%). That misses.", "1/ε between undoped oxides or their axes, in r²SCAN+rVV10, PBEsol and the LDA: 20 changes are off by 23%, 24% and 26% of their mean size (mark 50%); the sign is right in 20, 20 and 20 of 20 (mark 80%). That passes. Scored again afterwards, with each polar cell's own permittivity: 20 changes are off by 24%, 26% and 26% of their mean size; the sign is right in 20, 19 and 20 of 20.", "SrTiO₃'s permittivity between ±1 MV/cm at room temperature, from a fit that is probably extrapolated, and which of two directions in rutile a field lowers more, in r²SCAN+rVV10, PBEsol and the LDA: 1 value is off by 39%, 54% and 17%, or with signs 39%, 54% and 17% (mark 30%); the sign is right in 1, 1 and 1 of 1 (mark 100%). That misses.", "Undoped oxides' soft modes at room temperature, in r²SCAN+rVV10, PBEsol and the LDA: 11 values are off by a mean 17%, 27% and 15%, or with signs −14%, −27% and −9% (mark 15%). That misses.", "Undoped oxides' lattice constants at room temperature, in r²SCAN+rVV10, PBEsol and the LDA: 12 values are off by a mean 0.2%, 0.3% and 1.2%, or with signs −0.2%, −0.3% and −1.2% (mark 0.5%). That passes.", "Undoped oxides' optical permittivity, which for the first method is PBEsol's on its structure, in r²SCAN+rVV10, PBEsol and the LDA: 7 values are off by a mean 15%, 16% and 15%, or with signs 15%, 16% and 15% (mark 10%). That misses.", "Undoped oxides' gaps, mostly optical ones, in HSE06, the dielectric-dependent hybrid, r²SCAN+rVV10, PBEsol and the LDA: 18 values are off by a mean 8%, 6%, 29%, 42% and 40%, or with signs −2.6%, 3.0%, −29%, −42% and −40% (mark 10%); 11 changes are off by 38%, 20%, 38%, 48% and 43% of their mean size (mark 50%); the sign is right in 10, 11, 10, 9 and 10 of 11 (mark 80%). That passes.", "A ferroelectric cell's permittivity is that of one frozen domain. So a dopant or strain that makes it more polar can lower it here, and yet raise it at room temperature, by bringing the Curie point nearer. No such permittivity has a check against measurements.", "A finer k-mesh moved a soft mode's force constant by up to 0.1 eV/Å² in rutile, anatase and SrTiO₃, which is about 3% of a permittivity of 100, and 30% of one of 1,000. Equivalent axes can differ by as much. Four cases were repeated whole on finer meshes, which moved their gaps by under 1%.", "In the first 63 repeats in Quantum ESPRESSO, with other potentials, PBEsol's 1/ε differed by a median 3%. Soft crystals differed more: KTaO₃'s permittivity was about 330 here and 2,500 there, and BaO's 109 and 75.", "The learned potential slightly favours polar forms. Of the first 135 cells that were searched again from another seed, two ended lower, by 1 and 4 meV per formula unit. "], "static_permittivity_along_a_b_c": {"r²SCAN+rVV10": [9.57, 9.57, 8.39], "PBEsol": [10.3, 10.3, 8.61], "LDA": [9.77, 9.77, 8.44]}, "mean_static_permittivity": {"r²SCAN+rVV10": 9.18, "PBEsol": 9.76, "LDA": 9.33}, "optical_permittivity_along_a_b_c": {"PBEsol on the r²SCAN+rVV10 structure": [4.14, 4.14, 4.22], "PBEsol": [4.21, 4.21, 4.29], "LDA": [4.08, 4.08, 4.17]}, "along b (the most polarisable axis in PBEsol)": {"static_permittivity's_numerical_range": {"r²SCAN+rVV10": [9.52, 9.61], "PBEsol": [10.3, 10.4], "LDA": [9.72, 9.83]}, "permittivity_between_fields_of_±1_MV_per_cm": {"r²SCAN+rVV10": 9.57, "PBEsol": 10.4, "LDA": 9.78}, "polarisation_gained_in_each_field_uC_per_cm2": {"r²SCAN+rVV10": [0.76, 0.76], "PBEsol": [0.83, 0.83], "LDA": [0.78, 0.78]}, "energy_stored_in_each_field_J_per_cm3": {"r²SCAN+rVV10": [0.38, 0.38], "PBEsol": [0.42, 0.42], "LDA": [0.39, 0.39]}}, "soft_mode_along_a_b_c_per_cm": {"r²SCAN+rVV10": [261, 261, 444], "PBEsol": [242, 242, 435], "LDA": [247, 247, 443]}, "its_share_of_the_ions'_permittivity": {"r²SCAN+rVV10": [0.61, 0.61, 1.0], "PBEsol": [0.6, 0.6, 1.0], "LDA": [0.62, 0.62, 1.0]}, "the_cell's_lowest_and_highest_optical_vibration_per_cm": {"PBEsol": [51, 723]}, "gap_eV": {"r²SCAN+rVV10": 2.32, "PBEsol": 1.54, "LDA": 1.76, "HSE06": 3.45, "dielectric-dependent hybrid": 4.09, "G₀W₀": 3.66}, "dielectric-dependent_hybrid's_share_of_exact_exchange": 0.24, "space_group": {"r²SCAN+rVV10": "I4_1/amd", "PBEsol": "I4_1/amd", "LDA": "I4_1/amd"}, "a_b_c_A": {"r²SCAN+rVV10": [3.995, 3.995, 10.173], "PBEsol": [4.011, 4.011, 10.246], "LDA": [3.973, 3.973, 10.185]}, "angles_deg": {"r²SCAN+rVV10": [90.0, 90.0, 90.0], "PBEsol": [90.0, 90.0, 90.0], "LDA": [90.0, 90.0, 90.0]}, "volume_per_formula_unit_A3": {"r²SCAN+rVV10": 40.58, "PBEsol": 41.21, "LDA": 40.2}, "mean_polar_shift_of_Sn_along_a_b_c_A": {"r²SCAN+rVV10": [0.0, 0.0, 0.0], "PBEsol": [0.0, 0.0, 0.0], "LDA": [0.0, 0.0, 0.0]}, "what_explains_them_in_r²SCAN+rVV10": {"by_element": {"Sn": {"mean_bond_A": 2.059, "shortest_bond_A": 2.051, "coordination": 6.0, "largest_shift_A": 0.0, "mean_PBEsol_born_charge_along_a_b_c_e": [4.17, 4.17, 4.14]}, "O": {"largest_shift_A": 0.04, "mean_PBEsol_born_charge_along_a_b_c_e": [-2.09, -2.09, -2.07]}}, "framework's_bonds": {"ideal": 48, "lost": 0, "new": 0}, "valence_edge": {"over_the_mean_potential_at_the_oxygen_cores_eV": 122.03, "elements'_shares": {"O": 0.96}}, "conduction_edge": {"over_the_mean_potential_at_the_oxygen_cores_eV": 124.35, "elements'_shares": {"Sn": 0.57, "O": 0.43}}}, "r²SCAN+rVV10_structure": {"cell_A": [[3.995, 3.995, 0.0], [3.995, -3.995, 0.0], [0.0, 0.0, -10.173]], "fractional_positions": {"Sn": "0.0000 0.5000 0.5000; 0.5000 0.0000 0.5000; 0.2500 0.2500 0.2500; 0.0000 0.0000 0.0000; 0.2500 0.7500 0.7500; 0.7500 0.2500 0.7500; 0.7500 0.7500 0.2500; 0.5000 0.5000 0.0000", "O": "0.0000 0.5000 0.2959; 0.0000 0.5000 0.7041; 0.0000 0.0000 0.7959; 0.5000 0.0000 0.2959; 0.2500 0.2500 0.0459; 0.2500 0.2500 0.4541; 0.5000 0.0000 0.7041; 0.0000 0.0000 0.2041; 0.2500 0.7500 0.5459; 0.2500 0.7500 0.9541; 0.5000 0.5000 0.7959; 0.7500 0.2500 0.5459; 0.7500 0.7500 0.0459; 0.7500 0.7500 0.4541; 0.7500 0.2500 0.9541; 0.5000 0.5000 0.2041"}}, "run_times": ["a search with the learned potential PET-MAD (24 atoms): 71 s on 16 vCPUs (AMD EPYC).", "PBEsol relaxation in VASP, 2 runs (24 atoms): 129 to 179 s each on 16 vCPUs (AMD EPYC, Intel Xeon).", "PBEsol forces on displaced atoms in VASP (24 atoms): 636 s on 16 vCPUs (AMD EPYC).", "r²SCAN+rVV10 relaxation in VASP (24 atoms): 773 s on 16 vCPUs (Intel Xeon).", "PBEsol permittivity and Born charges by perturbation theory in VASP, 2 runs (24 atoms): 676 to 1,061 s each on 16 vCPUs (AMD EPYC).", "r²SCAN+rVV10 forces on displaced atoms in VASP (24 atoms): 970 s on 16 vCPUs (AMD EPYC).", "r²SCAN+rVV10 relaxation under constant forces in VASP (24 atoms): 552 s on 16 vCPUs (AMD EPYC).", "r²SCAN+rVV10 levels on a fine mesh in VASP (24 atoms): 539 s on 16 vCPUs (AMD EPYC).", "PBEsol relaxation under constant forces in VASP (24 atoms): 175 s on 16 vCPUs (AMD EPYC).", "PBEsol levels on a fine mesh in VASP, 2 runs (24 atoms): 257 to 308 s each on 16 vCPUs (AMD EPYC).", "LDA relaxation in VASP (24 atoms): 270 s on 16 vCPUs (AMD EPYC).", "LDA forces on displaced atoms in VASP (24 atoms): 275 s on 16 vCPUs (AMD EPYC).", "LDA permittivity and Born charges by perturbation theory in VASP (24 atoms): 1,243 s on 16 vCPUs (AMD EPYC).", "LDA relaxation under constant forces in VASP (24 atoms): 94 s on 16 vCPUs (AMD EPYC).", "LDA levels on a fine mesh in VASP (24 atoms): 259 s on 16 vCPUs (AMD EPYC).", "HSE06 single point in VASP (24 atoms): 649 s on 32 vCPUs (Intel Xeon).", "dielectric-dependent hybrid single point in VASP (24 atoms): 551 s on 32 vCPUs (AMD EPYC).", "PBEsol levels corrected by G₀W₀ in VASP (6 atoms): 1,040 s on 32 vCPUs (AMD EPYC)."]}